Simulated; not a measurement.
{"title": "A matched pair for the selective deposition of HfO₂: HfCp(NMe₂)₃, with no inhibitor, on Ru(0001) and on HfO₂", "precursor": "HfCp(NMe₂)₃ [(cyclopentadienyl)tris(dimethylamido)hafnium]", "series": ["Selective deposition: each precursor, with no inhibitor, on two surfaces. The first is bare Ru(0001), and the second is amorphous HfO₂ with 6.7 OH per nm²"], "method": "Plane-wave PAW DFT, on periodic slabs. Learned potentials quenched any glass and proposed the poses and paths, and r²SCAN+rVV10 refined the lowest, so it gives the structures, bond lengths and charges. The other functionals' energies are single points on those structures, with hybrids only where the slab has a gap. A lower pose or path may exist, and only a few sorts of first reaction were searched.", "known_errors": "Such calculations failed our test of whether they predict a measured selectivity. A kinetic rule, which we fixed beforehand, turned their energies into a call of growth on one surface, on the other, or with no selectivity. It was right for 22 of 50 published cases (44%), where always saying “no selectivity” is right for 25. Of the 25 selective cases it got 6 and had 3 backwards, and it called 9 of the other 25 selective. Where all the functionals agreed it was right for 19 of 38. On 24 further cases it got 11, as does that same guess. This tests the slabs, the energies and that rule together, and says nothing of any one energy's accuracy. The simpler comparisons of rates that are given here weren't tested themselves, and neither they nor the methods' agreement should be read as a forecast of whether or where a film grows. Each surface is one small, ideal patch, which is taken to stay as it is. A rate is that of the most reactive site that was found, however scarce, so a face with few such sites can seem as reactive as one with many. Steps, grain boundaries, dirt, later reactions, the precursor's decomposition in the gas and the growth of nuclei are left out, so a ratio of first steps' rates isn't a film's selectivity. This method's transition states missed our check against measurements: r²SCAN+rVV10 put 18 of 19, mostly of small molecules on silicon and metals, lower against the gas than experiments do, and was off by 0.38 eV on average (76% of their mean size, or 3.7 decades in a rate at 250 °C), and rev-vdW-DF2 by 0.30 eV (59%). A second check judged r²SCAN+rVV10's mean errors by pass marks that we fixed beforehand. Its measurements are mostly of small molecules, and its desorptions mostly of weakly bound ones, near 200 K. The 55 free-energy barriers to desorption from metals were 22% off, mostly too high, which passes, but is no better than guessing one value for all (rev-vdW-DF2 was 30% off, mostly too low, and misses). Without Au and Ag r²SCAN+rVV10's error is 32%, which would miss. The 31 on bare oxides and graphite were 18% off, which passes (rev-vdW-DF2 was 29% off, and misses). The 20 prefactors of desorption were 1.5 decades off, mostly too high, which only just passes, but is no better than guessing one value for all. The 16 free-energy barriers to a first reaction on metals were 26% off, mostly too low, which misses (rev-vdW-DF2 was 26% off, mostly too low, and misses). The 14 free-energy barriers to a layer's decomposition on metals were 51% off, mostly too high, which misses, and is no better than guessing one value for all (rev-vdW-DF2 was 50% off, and misses). The worst was four times too high, in a perfect layer that left its fragments no free site, and 3 more layers gave no value. The 10 chances that a precursor reacts at a collision were 4.2 decades off, too high in 8, which misses, and is no better than guessing one value for all (rev-vdW-DF2 was 4.0 decades off, too high in 8, and misses). About half of those references are our estimates from the dose that saturates a face, whereas the calculation is for its best site. The 12 chances that H₂ or CH₄ reacts at a collision with a metal were 1.6 decades off, too high in 12, which passes (rev-vdW-DF2 was 1.0 decades off, too high in 10, and passes). The 43 full layers' densities were 27% off, which misses. On metals the outcome was right for 42 of 43 molecules that react on heating, and 18 of 27 that leave whole, which misses. Another 5 of its slowest cases hadn't ended. No rate was checked for a precursor of Mo, Ru or Hf, on a native oxide, or for any precursor on a layer.", "definitions": "Energies are electronic ones, in eV, with no zero-point term. A binding energy, a top and a reaction energy count from the surface and the molecule apart, and are negative where they lie lower. A reaction's top is its highest saddle, or what stands in for one, and its products may lie higher still. Its barrier is that top above the whole molecule's bound state, as it's given. No barrier was searched between that state and the gas or a path's start, so the desorption barrier is taken as the binding's size. A reaction's values are those of the site where its path was followed, and its product may lie lower at another. A table of the fastest reaction's rates takes each method's own fastest at each temperature. A star marks what is bound to the surface, and ·H a molecule or ligand that has taken up a hydrogen.", "rates": {"about": "Rates are by transition-state theory, from each named method's energies on r²SCAN+rVV10's structures, with a value for each temperature. The spread is the range of the methods' logarithms. rev-vdW-DF2 and optB88-vdW are close kin, so their agreement shows little. Gases are ideal, with their translation, rigid rotation, symmetry number and spin. Calculated vibrations are r²SCAN+rVV10's harmonic ones, of the whole molecule and of the surface's light atoms that it engages. A small imaginary one counts as real, and any under 50 cm⁻¹ is raised to that. Estimated vibrations come from a rule of ours, which turns a gas's rigid motions into soft vibrations and is fitted to calculated ones, so their prefactors are only typical ones. On 919 calculated states, most of them outside that fit, it misses the free energy's thermal part by 12% on average (about 13-fold in a rate at 280 °C), and by far more with bulky ligands, so it's shifted to match a like calculated state where there is one. Every site is taken to cover 0.2 nm², to match the calculated one, to ignore its neighbours and to trap each molecule that strikes it while it's empty. Desorption follows from that by detailed balance. “At once” marks a constant over kT/h, about 10¹³ s⁻¹, where this theory fails and no spread is given. A reaction's rate is how fast an unreacted site is converted for good, if that were its only reaction. A product can fall back until its by-product leaves, or until a further step uses it up, which is assumed to take a second. Only the time that a site spends unreacted is counted, so a rate can exceed that step's. An H atom that splits off an arriving molecule on a metal is assumed not to return. The rate includes the wait for a molecule, so it can't exceed the collisions, and methods that all reach that limit may still differ on the barrier. Tunnelling, other conformers and a weakly bound molecule's free gliding are left out, so the spread isn't the whole error. These are single steps on an ideal face, and not rates of growth.", "celsius": [150, 250, 350], "pressures_Pa": {"precursor": 10}}, "surfaces": {"Ru(0001)": {"is": "bare Ru(0001)", "work_function_eV": {"r²SCAN+rVV10": 5.15}}, "HfO₂": {"is": "amorphous HfO₂ with 6.7 OH per nm²", "note": "This is one patch of 1.2 nm² of one glass, whose sites differ from each other and from other patches'.", "slab's_band_edges_from_the_vacuum_eV": {"r²SCAN+rVV10": {"highest_filled": -5.69, "lowest_empty": -1.4}, "HSE06-D3(BJ)": {"highest_filled": -6.39, "lowest_empty": -1.07}}}}, "precursor_on_the_clean_surfaces": {"HfO₂": {"cell": "1.19 nm², 105 atoms before the gas, 1×1 k-points and 540 eV", "doubts": ["Some of these results are doubtful; see the notes after them."], "whole_molecule": {"held_by": "1 bond between its Hf and the face's O, 1 bond between its N and the face's Hf and 1 hydrogen bond between its N and the face's H", "shortest_distances_Å": {"its Hf to the face's O": 2.12, "its N to the face's Hf": 2.43, "its N to the face's H": 1.7}, "its_most_stretched_bond": "Hf–N, by 14%", "bader_charge_of_the_bound_molecule_e": 0.07, "binding_energy_eV": {"r²SCAN+rVV10": -1.75, "rev-vdW-DF2": -1.42, "optB88-vdW": -1.76, "HSE06-D3(BJ)": -1.78, "ωB97M-V": -1.88, "spread": "0.46 eV (26%)"}, "vibrations": "calculated"}, "fastest_reaction_by_r²SCAN+rVV10_at_250_C": {"equation": "O–H* + HfCp(NMe₂)₃ → O–Hf(C₅H₅)(NMe₂)₂* + HNMe₂", "doubts": ["Some of these results are doubtful; see the notes after them."], "sort": "exchange of its NMe₂ with the face's O–H", "lengths_at_its_top_Å": {"O–H, parting": 1.12, "H–N, forming": 1.45, "Hf–O, forming": 2.11}, "reaction_energy_with_the_by_product_in_the_gas_eV": {"r²SCAN+rVV10": -1.68, "rev-vdW-DF2": -1.4, "optB88-vdW": -1.63, "HSE06-D3(BJ)": -1.87, "ωB97M-V": -1.83, "spread": "0.47 eV (28%)"}, "the_same_with_the_product_settled_to_a_lower_form_which_the_rates_do_not_use_eV": {"r²SCAN+rVV10": -1.89, "rev-vdW-DF2": -1.62, "optB88-vdW": -1.85, "HSE06-D3(BJ)": -2.09, "ωB97M-V": -2.02, "spread": "0.47 eV (25%)"}, "desorption_barrier_of_the_by_product_eV": {"r²SCAN+rVV10": 0.79, "rev-vdW-DF2": 0.63, "optB88-vdW": 0.79, "HSE06-D3(BJ)": 0.6, "ωB97M-V": 0.87, "spread": "0.27 eV (34%)"}, "vibrations": "calculated", "log10_prefactor_per_second_at_250_C": 12.5, "notes_on_the_results": {"doubts": ["Another proposed path, which might be lower, came to nothing in DFT."]}}, "other_reactions": [{"equation": "HfCp(NMe₂)₃ → Hf(C₅H₅)(NMe₂)₂* + NMe₂*", "doubts": ["Some of these results are doubtful; see the notes after them."], "notes_on_the_results": {"doubts": ["No barrier was found.", "At 250 °C its product mostly falls back.", "Its path starts from a shallow minimum 1.08 eV above the bound molecule in r²SCAN+rVV10, so a molecule that has settled needs at least that much.", "On its path the molecule comes near its periodic image, so the values include that contact.", "Its reaction energy is that of a lower form of the product, to which no way was calculated."]}}, {"equation": "O–H* + HfCp(NMe₂)₃ → O–Hf(NMe₂)₃* + CpH", "doubts": ["Some of these results are doubtful; see the notes after them."], "r²SCAN+rVV10": {"reaction_energy_with_the_by_product_in_the_gas_eV": -0.36, "the_same_with_the_product_settled_to_a_lower_form_which_the_rates_do_not_use_eV": -1.19}, "notes_on_the_results": {"doubts": ["On its path the molecule comes near its periodic image, so the values include that contact."]}}], "notes_on_the_results": {"doubts": ["The face has rearranged under the bound molecule, in that 1 of its Hf–O bonds parted. The binding includes that, and no barrier to it was searched for."]}}}, "comparison": {"about": "These are calculated steps on ideal slabs, and no forecast of whether or where a film grows, even where the methods agree. A rule that we built on such steps called 22 of 50 published cases of selective deposition rightly (44%), where always saying “no selectivity” gets 25. What follows comes from the same states as the rates above. The precursor's uptake is how often an empty site gains it for at least a second. Where the bound molecule stays that long, every collision is assumed to count, less any that a calculated saddle before that state turns back. Otherwise it's the collisions times the chance of its likeliest reaction that leaves its central atom there. It has a range where a product can fall back or carry that atom off, or where the whole molecule, if it ignored its neighbours, would fill most sites but leaves within a second, as the further step that uses that state up takes a second or no time. Where r²SCAN+rVV10 has a by-product leave within that second, its calculated exit is the further step, and gives no range.", "log10_of_the_precursor's_uptake_on_Ru(0001)_over_that_on_HfO₂": {"r²SCAN+rVV10": [0.0, 0.0, 0.0], "rev-vdW-DF2": [0.0, 0.0, 0.3], "optB88-vdW": [0.0, 0.0, 0.0], "spread": [0.0, 0.0, 0.3]}, "at_250_C": "By r²SCAN+rVV10, on Ru(0001) the precursor binds by 3.5 eV and stays, and is assumed to be taken up at every collision, which is an upper limit, as any barrier on its way in is left out. On HfO₂ the precursor is taken up by reacting (O–H* + HfCp(NMe₂)₃ → O–Hf(C₅H₅)(NMe₂)₂* + HNMe₂), at about 10^4 s⁻¹. Its calculated uptake is within tenfold on the two by all 3 methods. It's over 1 s⁻¹ on both by all 3 methods."}, "run_times": {"about": "Measured hours of all the calculations that this pair draws on, most of which other records share. A card is a GPU.", "programs": ["dft", "dft", "PET-MAD-S 1.6.0", "simple-dftd3 1.7"], "r²SCAN+rVV10": {"core_hours": 427.27, "card_hours": 0.13}, "rev-vdW-DF2": {"core_hours": 16.56}, "optB88-vdW": {"core_hours": 16.53}, "HSE06-D3(BJ)": {"core_hours": 2.83, "card_hours": 0.09}, "ωB97M-V": {"core_hours": 8.77, "card_hours": 0.21}, "searches, and other runs": {"core_hours": 213.7, "card_hours": 0.13}}}